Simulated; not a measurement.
{"formula": "RbLi2NbS4", "space_group": "I-42m", "property": "relaxed structure and formation energy", "method": {"name": "r²SCAN+rVV10", "program": "dft"}, "notes": ["A learned potential took the relaxation's first steps, and DFT finished it. No distortion of lower symmetry was looked for, except any that an order of spins or orbitals brings, so the crystal may be unstable against one.", "The hull is built from a list of measured and predicted phases of these elements, in the same method. Most of those were relaxed by a learned potential and then loosely by DFT, which in a few left the potential's cell as it was.", "In our tests the cohesive energies of 22 transition metals missed by 0.4 eV per atom on average, and a compound carries its elements' errors in proportion.", "The formation energy is relative to bcc Rb, bcc Li, bcc Nb and orthorhombic S₈.", "Our list of phases has no other structure of this formula, so none was compared.", "The gap in r²SCAN+rVV10 is typically 20 to 30% too narrow, by our tests."], "structure": {"cell": {"a": 6.74, "c": 8.549}, "sites": [["Rb", "2a", 0, 0, 0], ["Li", "4d", 0, 0.5, 0.25], ["Nb", "2b", 0, 0, 0.5], ["S", "8i", 0.1935, 0.1935, 0.3426]], "relaxed_in": "r²SCAN+rVV10", "before_relaxation": {"source": "a calculated one from the Alexandria database", "space_group": "I-42m", "cell": {"a": 6.784, "c": 8.837}, "sites": [["Rb", "2a", 0, 0, 0], ["Li", "4d", 0, 0.5, 0.25], ["Nb", "2b", 0, 0, 0.5], ["S", "8i", 0.1928, 0.1928, 0.3453]]}}, "values": {"formation_energy_eV_per_atom": -1.351, "energy_above_hull_meV_per_atom": 48, "cohesive_energy_eV_per_atom": 4.25, "band_gap_eV": 2.43, "gap_is_direct": true, "least_direct_gap_eV": 2.43, "density_g_per_cm3": 2.74, "volume_Å3_per_atom": 24.27, "magnetic_order": "none", "dimensions_of_bonding": 3, "is_polar": false, "nearest_neighbours_Å": {"Nb–S": 2.28, "Li–S": 2.57, "Rb–S": 3.22}, "neighbours": {"Rb": "8 S (4 at 3.22 and 4 at 3.46 Å) [RbS₈ triangular dodecahedron]", "Li": "4 S at 2.57 Å [LiS₄, with angles of 95 and 144°]", "Nb": "4 S at 2.28 Å [NbS₄ tetrahedron]", "S": "1 Nb at 2.28 Å, 2 Li at 2.57 Å and 2 Rb at 3.22 and 3.46 Å"}, "shortest_distances_of_other_pairs_Å": {"Rb–Li": 3.99, "Li–Nb": 3.99}, "lowest_mixture_of_other_formulas": [{"formula": "Li3NbS4", "space_group": "I-43m", "share_of_atoms": 0.5, "formation_energy_eV_per_atom": -1.359, "structure_is_from": "the Materials Project"}, {"formula": "Rb2LiNbS4", "space_group": "P-1", "share_of_atoms": 0.5, "formation_energy_eV_per_atom": -1.439, "structure_is_from": "the Materials Project"}], "energy_above_that_mixture_meV_per_atom": 48}, "notes_on_the_results": {"notes": ["Through its 4 S, Li shares corners with 4 Li (Li–S–Li 136°) and 4 Nb. Through its 4 S, Nb shares corners with 8 Li. That count leaves out Rb.", "No moments survive from a start with parallel spins.", "The band gap is direct, at a point near k = (0.03, 0.02, 1). Here k is in the reciprocal axes of the conventional cell."], "on_the_method": {"known_error": "On compounds with a large volume per atom in our tests, it missed measured formation enthalpies by 0.06 eV per atom and volumes by 1.7% on average. Its competing phases and elements may have used any of our builds. Put on one zero, their energies agreed within 0.13 meV per atom in nine of ten, but about one magnetic run in fifty ended in another state."}}, "run_times": {"relaxation_and_ground_state": ["The learned potential PET-MAD, first guess at the structure, which DFT may not use (8 atoms): 13 s on 4 vCPUs (AMD EPYC).", "r²SCAN+rVV10 single point, 2 runs (8 atoms): 11 s (192 k-points) and 13 s (75 k-points, spin-polarised) on 4 vCPUs (Intel Xeon).", "r²SCAN+rVV10 relaxation (8 atoms, 75 k-points, 5 steps): 18 s on 4 vCPUs (Intel Xeon).", "r²SCAN+rVV10 single point with band energies, 3 runs (8 atoms, 75 k-points): from 10 s (bands at 12 k-points) to 16 s (bands at 59 k-points) on 4 vCPUs (Intel Xeon), summing to 40 s.", "Together these used 6.3 vCPU-minutes."]}}